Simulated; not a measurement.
{"formula": "Ca(OH)2", "space_group": "P-3m1", "property": "relaxed structure and ground state", "method": {"name": "PBE", "program": "dft", "in_general": "The crystal is relaxed with density functional theory in a plane-wave PAW code, using PBE, a GGA functional, with spin. DFT starts from a learned potential's guess (PET-MAD or PET-OMat) where that lies near the starting structure, and from the starting structure too where the guess goes far. A few collinear magnetic orders are tried wherever a moment survives, and the relaxation keeps the starting symmetry unless such an order lowers it. All this is at 0 K, for perfectly ordered crystals, without zero-point energy, spin–orbit coupling, a Hubbard U or long-range dispersion forces."}, "values": {"volume_Å3_per_atom": 11.38, "density_g_per_cm3": 2.16, "formation_energy_eV_per_atom": -1.885, "band_gap_eV": 4.09, "least_direct_gap_eV": 4.09, "magnetic_order": "none"}, "structure": {"cell": {"a": 3.623, "c": 5.004}, "sites": [["Ca", "1a", 0, 0, 0], ["O", "2d", "1/3", "2/3", 0.2286], ["H", "2d", "1/3", "2/3", 0.4226]], "relaxed_in": "PBE", "starting_structure": "a measured one from the Crystallography Open Database", "before_relaxation": {"space_group": "P-3m1", "cell": {"a": 3.589, "c": 4.911}, "sites": [["Ca", "1a", 0, 0, 0], ["O", "2d", "1/3", "2/3", 0.2341], ["H", "2d", "1/3", "2/3", 0.4285]]}}, "measured": ["Measured at an unlisted temperature: a = 3.589 Å and c = 4.911 Å (Acta Crystallographica B 49, 812, 1993; COD 1001769). The relaxed volume is 3.8% larger. In the measured cell, the relaxed fractional coordinates put every atom within 0.03 Å of its measured place."], "notes_on_the_results": {"notes": ["Relaxed Ca(OH)₂: space group P-3m1, 5 atoms in the primitive cell, 11.38 Å³ per atom, 2.16 g/cm³", "Neighbours: Ca has 6 O at 2.38 Å [CaO₆ octahedron, angles 81 to 99°]. O has 1 H at 0.97 Å and 3 Ca at 2.38 Å. H has 1 O at 0.97 Å, and faces 3 O at 2.72 Å (O–H···O 130°, beyond van der Waals contact). The shortest Ca–Ca distance is 3.62 Å.", "The strongest bonds, judged by their lengths, form layers, and the shortest contact between those is H–H at 2.23 Å. Between atoms other than H it is O–O at 3.43 Å.", "Formation energy: −1.885 eV per atom, from fcc Ca (space group Fm-3m), O₂ molecules and H₂ molecules.", "Magnetism: no moments survive from a start with parallel spins.", "Band gap (PBE): 4.09 eV, direct, at Γ."]}, "run_times": {"this_calculation": ["PBE single point (5 atoms, 240 k-points, spin-polarised): 1 s on 4 vCPUs (Intel Xeon).", "PBE relaxation, 2 runs (5 atoms): 3 s (800 k-points, 2 steps) and 5 s (240 k-points, 10 steps) on 4 vCPUs (Intel Xeon).", "PBE single point with band energies, 2 runs (5 atoms, 240 k-points): 1 s (bands at 117 k-points) and 1 s (bands at 3 k-points) on 4 vCPUs (Intel Xeon).", "Together these used 44 vCPU-seconds."]}}